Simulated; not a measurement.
{"formula": "LaAgW2O8", "space_group": "P-1", "property": "spin–orbit splittings at the band edges", "method": {"name": "r²SCAN with spin–orbit coupling", "program": "dft", "known_error": "In our tests on 11 semiconductors with no atom heavier than tellurium, r²SCAN's split-off energies were typically 5% under the measured ones (in Carrier and Wei, arXiv:cond-mat/0403409), while its gaps are usually too narrow, and its spin splittings have had only one test against measurement (Sakano et al., arXiv:1205.3005)."}, "notes": ["The bands, and so the gap, were made self-consistent with spin–orbit coupling, with no atom moved.", "The crystal has an inversion, which with time reversal keeps every level twofold, so no band's spins are split.", "Coordinates of k are in the reciprocal axes of the conventional cell.", "The remaining notes are on the crystal's structure and ground state.", "r²SCAN puts Cu's and Ag's filled d levels too high, so such a compound's gap is typically 0.8 to 1.5 eV too narrow, and can close."], "values": {"r²SCAN_gap_without_the_coupling_eV": 2.08, "r²SCAN_gap_with_the_coupling_eV": 2.05, "valence_top_at": "zone-boundary point k = (0.5, 0, 0)", "conduction_bottom_at": "near k = (−0.16, 0.54, 0.35)", "valence_spin_splitting_meV": 0, "valence_spin_splitting_coefficient_α_eV_Å": 0, "conduction_spin_splitting_meV": 0, "conduction_spin_splitting_coefficient_α_eV_Å": 0}, "structure": {"cell": {"a": 5.18, "b": 5.892, "c": 6.502, "alpha": 64.84, "beta": 68.47, "gamma": 87.22}, "sites": [["Ag", "1a", 0, 0, 0], ["La", "1e", 0.5, 0.5, 0], ["W", "2i", 0.2646, 0.8291, 0.4765], ["O", "2i", 0.1253, 0.1806, 0.3197], ["O", "2i", 0.2452, 0.7314, 0.2601], ["O", "2i", 0.2888, 0.5386, 0.7112], ["O", "2i", 0.38, -0.0207, 0.7091]], "relaxed_in": "r²SCAN", "starting_structure": "a calculated one from the Alexandria database"}, "ground_state": {"method": "r²SCAN", "program": "dft", "energy_above_hull_meV_per_atom": 33, "magnetic_order": "none"}, "notes_on_the_results": {"notes": ["Without the coupling, neither edge is a threefold level that lies clear of the other bands, so no split-off energy is given.", "The remaining notes are on the crystal's structure and ground state.", "The crystal lies 33 meV per atom above another structure of this formula, one built by analogy with a form of GdAgW₂O₈, in space group C2/m."]}, "run_times": {"this_property": ["r²SCAN+SOC single point with band energies (12 atoms, 64 k-points, with a search for the band edges over many further k-points): 14 s on 16 vCPUs (AMD EPYC)."]}}